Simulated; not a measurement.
{"material": "amorphous Ti₀.₉Zr₀.₁O₂ on monolayer MoS₂", "family": "amorphous insulators on monolayer channels", "design": {"channel": "MoS2", "host": "Ti", "guest": "Zr", "share": 0.1, "nitrogen": 0}, "what": "one periodic stack of amorphous Ti₀.₉Zr₀.₁O₂ and monolayer MoS₂, with two interfaces", "formula": "Mo12Ti34Zr4H8O80S24", "method": "A stack is periodic, with one perfect trigonal prismatic sheet of 12 formula units between the two faces of a film of the insulator. The film was melted and quenched alone by the learned potential PET-MAD, with every mass set to 25 u, and four hydrogens on each face, which extra anions balance (two H₂O in an oxide). Restraints kept it within 21 Å, the anions apart, and each hydrogen on an anion near its face. That potential, with D3's dispersion, laid the sheet on the film and set the stack's height. Then r²SCAN+rVV10 relaxed its atoms for up to about eight steps at Γ, and r²SCAN at one other k-point lined up the sheet and the film's middle by the potentials at their atoms. The insulator's edges are medians over 6 cells of the glass alone, which PET-MAD quenched and r²SCAN relaxed. They are from PBE0 with 1/ε∞ of exact exchange, in one snapshot of PET-MAD's zero-point and 300 K vibrations. The sheet is cut from the 2H crystal, as r²SCAN+rVV10 relaxes that. Its edges are the free sheet's in HSE06, each moved as spin–orbit coupling moves r²SCAN's. The code is our DFT code, but for the crystal, the spin–orbit shifts and the glass's ε∞, which are VASP's.", "check_against_measurements": {"summary": "This method failed its check, against 20 barriers for holes by photoemission on MoS₂ and WS₂ of one or more layers. A change of insulator was 1.31 eV off (root mean square), where 0.5 was allowed and predicting no change gives 1.28. The values were 1.0 eV off, and the worst, one each of TiO₂ and ZnO, 2.5 eV. Three changes of channel on silica were 0.95 eV off, against 0.57. Six conduction edges by internal photoemission were from 0.4 eV too low to 1.4 eV too high. These figures are from before hydrogen was tethered to the anions in the melt. The channel's gap, which the barrier for electrons subtracts, is unchecked, as are the density, the permittivity and the bonds.", "properties": {}}, "caveats": ["The barriers rest on the dipoles of the film's faces, which the potential and the assumed amount of hydrogen set, and the standard errors leave that out. The potential feels no long-range field, and nothing keeps a film unpolarised. So a stack's barriers are for the film's middle, between faces whose own can differ by 2 eV. An insulator that is grown on a sheet may meet it quite differently, and its screening of the sheet's gap isn't included.", "A stack has a gap if r²SCAN gives it over 0.3 eV at its one k-point. The others are averaged in, and the mean is unsound if they are the majority.", "By our own rule, a cell is partly crystallised if its cations' strongest Bragg peak is over half a perfect crystal's. Glassy ones have 0.15 to 0.4 of it, and some lie between.", "The hybrid's gaps of these glasses can miss those of real films by about 2 eV either way. Silica's is 9.9 eV against a measured 8.9 (Afanas'ev and Stesmans, 2000).", "The quick quench leaves defects in some films, such as molecules of water, or silicon with under four anions."], "against_photoemission": "This very pair wasn't compared. In the check's TiO₂ on monolayer MoS₂, the barrier for holes is within 0.1 eV of one group's measured value. In the check's TiO₂ on multilayer MoS₂, the barrier for holes is 2.49 eV above one group's measured value. Those two groups' measurements conflict by about 2.5 eV, once the calculated change with thickness is allowed for. This design may miss by another amount.", "this_stack": {"electron_barrier_ev": 0.819, "hole_barrier_ev": 1.928, "r2scan_gap_at_one_k_point_ev": 1.996}, "mean_of_all_stacks": {"electron_barrier_ev": 0.521, "hole_barrier_ev": 2.227, "percent_with_a_gap": 100.0}, "partly_crystallised": false, "strongest_bragg_peak_of_the_cations": 0.246, "closest_pair_across_without_hydrogen": {"atoms": "S–Ti", "angstrom": 2.72}, "hydrogens_on_no_anion": 0, "oxygens_with_two_or_more_hydrogens": 0, "quench_ps": 14.4, "structure_from_learned_potential": {"lattice_angstrom": [[11.0, 0.0, 0.0], [-5.5, 9.526, 0.0], [0.0, 0.0, 24.737]], "sites_fractional": [["Mo", 0.1872, 0.7001, 0.0605], ["S", 0.8521, 0.3668, 0.9983], ["S", 0.8544, 0.3706, 0.122], ["Mo", 0.3533, 0.0336, 0.0613], ["S", 0.0206, 0.7013, 0.998], ["S", 0.0196, 0.7008, 0.1232], ["Mo", 0.1864, 0.1998, 0.061], ["S", 0.8527, 0.8663, 0.998], ["S", 0.8522, 0.8667, 0.1236], ["Mo", 0.3539, 0.5328, 0.0599], ["S", 0.0199, 0.1997, 0.998], ["S", 0.0192, 0.2006, 0.1235], ["Mo", 0.5194, 0.8663, 0.0606], ["S", 0.187, 0.5335, 0.9973], ["S", 0.1896, 0.5337, 0.1223], ["Mo", 0.5182, 0.3653, 0.0614], ["S", 0.1873, 0.0339, 0.9984], ["S", 0.1863, 0.0337, 0.1239], ["Mo", 0.6848, 0.6991, 0.0607], ["S", 0.3528, 0.3648, 0.9979], ["S", 0.3523, 0.367, 0.1237], ["Mo", 0.852, 0.0333, 0.0608], ["S", 0.5197, 0.7003, 0.9975], ["S", 0.5186, 0.6995, 0.1233], ["Mo", 0.6845, 0.1988, 0.0612], ["S", 0.3534, 0.8677, 0.998], ["S", 0.3532, 0.8663, 0.1237], ["Mo", 0.8519, 0.5354, 0.0603], ["S", 0.5189, 0.1995, 0.9984], ["S", 0.5194, 0.1998, 0.1245], ["Mo", 0.0202, 0.8675, 0.0609], ["S", 0.6826, 0.5313, 0.9984], ["S", 0.6852, 0.5339, 0.1236], ["Mo", 0.0214, 0.3674, 0.0604], ["S", 0.6856, 0.0334, 0.9979], ["S", 0.6851, 0.0322, 0.1236], ["O", 0.2641, 0.3117, 0.595], ["O", 0.9854, 0.4676, 0.7167], ["O", 0.336, 0.5293, 0.4127], ["Ti", 0.8547, 0.5483, 0.7086], ["O", 0.8766, 0.3334, 0.6249], ["Ti", 0.1883, 0.8453, 0.7756], ["O", 0.3383, 0.6125, 0.6984], ["Ti", 0.2218, 0.5489, 0.4609], ["Ti", 0.7213, 0.4715, 0.4141], ["O", 0.6336, 0.1335, 0.5717], ["O", 0.3157, 0.7413, 0.4617], ["Ti", 0.7557, 0.1502, 0.2935], ["O", 0.4924, 0.2074, 0.6253], ["O", 0.8471, 0.2007, 0.7518], ["O", 0.0614, 0.5697, 0.4953], ["Ti", 0.3321, 0.4683, 0.6471], ["Ti", 0.2942, 0.1451, 0.5958], ["Ti", 0.7923, 0.1627, 0.5283], ["Ti", 0.6438, 0.81, 0.3125], ["Ti", 0.4675, 0.8117, 0.7042], ["O", 0.5546, 0.3967, 0.4445], ["O", 0.6371, 0.4865, 0.5809], ["Ti", 0.1633, 0.2753, 0.5288], ["Ti", 0.5149, 0.8568, 0.4796], ["O", 0.267, 0.3072, 0.4665], ["Ti", 0.6341, 0.1071, 0.4016], ["O", 0.6742, 0.6842, 0.2752], ["O", 0.0721, 0.198, 0.3511], ["Ti", 0.9489, 0.2843, 0.686], ["O", 0.6394, 0.8236, 0.6932], ["O", 0.0777, 0.3997, 0.4152], ["O", 0.016, 0.8251, 0.5435], ["O", 0.0701, 0.706, 0.8218], ["O", 0.6406, 0.4077, 0.3377], ["O", 0.8196, 0.3493, 0.5277], ["O", 0.1608, 0.6755, 0.6185], ["O", 0.7865, 0.2254, 0.225], ["O", 0.7268, 0.9772, 0.2776], ["O", 0.5277, 0.8629, 0.555], ["O", 0.2267, 0.4843, 0.5284], ["Ti", 0.3873, 0.2376, 0.4619], ["O", 0.3416, 0.9536, 0.8188], ["Ti", 0.1615, 0.6138, 0.687], ["O", 0.2632, 0.4592, 0.3114], ["O", 0.4637, 0.135, 0.4072], ["O", 0.1359, 0.4428, 0.6435], ["O", 0.2901, 0.7905, 0.7308], ["Ti", 0.7231, 0.7419, 0.4366], ["O", 0.3537, 0.2826, 0.3687], ["O", 0.8217, 0.6641, 0.6626], ["O", 0.7361, 0.8698, 0.3799], ["O", 0.4082, 0.2139, 0.5329], ["O", 0.764, 0.4811, 0.2394], ["O", 0.7604, 0.645, 0.3774], ["O", 0.7482, 0.3109, 0.4194], ["Ti", 0.0537, 0.9655, 0.4854], ["Zr", 0.0385, 0.7806, 0.6223], ["Ti", 0.5159, 0.0751, 0.7969], ["O", 0.2915, 0.1768, 0.6781], ["O", 0.8987, 0.3591, 0.3081], ["O", 0.6244, 0.1539, 0.8545], ["O", 0.0127, 0.1068, 0.4565], ["O", 0.8218, 0.5868, 0.8929], ["O", 0.2685, 0.9619, 0.6006], ["O", 0.3922, 0.1713, 0.2746], ["O", 0.7005, 0.3894, 0.6788], ["Ti", 0.8991, 0.5576, 0.8338], ["O", 0.7988, 0.5599, 0.7748], ["Ti", 0.7549, 0.5866, 0.2972], ["Ti", 0.6369, 0.605, 0.6273], ["O", 0.8149, 0.146, 0.371], ["Ti", 0.4765, 0.2365, 0.3391], ["O", 0.8065, 0.0289, 0.5649], ["Ti", 0.49, 0.2843, 0.6914], ["Zr", 0.0367, 0.4687, 0.5698], ["O", 0.1979, 0.8363, 0.3574], ["O", 0.9364, 0.5524, 0.3884], ["Ti", 0.8807, 0.4141, 0.2375], ["Zr", 0.2988, 0.9124, 0.427], ["O", 0.0416, 0.9587, 0.6486], ["Ti", 0.9226, 0.3829, 0.3829], ["O", 0.2315, 0.0487, 0.4512], ["Ti", 0.9562, 0.6568, 0.5049], ["O", 0.9421, 0.7023, 0.2988], ["O", 0.6008, 0.1368, 0.3245], ["O", 0.0722, 0.2216, 0.7008], ["O", 0.1344, 0.0906, 0.5449], ["O", 0.4873, 0.9102, 0.645], ["O", 0.4862, 0.4547, 0.6815], ["Ti", 0.4479, 0.9834, 0.5758], ["Ti", 0.1012, 0.0692, 0.7055], ["O", 0.8552, 0.8624, 0.4765], ["O", 0.4961, 0.9247, 0.4053], ["Ti", 0.6764, 0.9108, 0.6112], ["O", 0.4571, 0.5961, 0.6077], ["Ti", 0.013, 0.7664, 0.3673], ["Zr", 0.7033, 0.3456, 0.5936], ["O", 0.0499, 0.7126, 0.7032], ["O", 0.719, 0.7784, 0.5961], ["O", 0.4603, 0.7359, 0.3145], ["O", 0.9202, 0.5797, 0.5793], ["O", 0.0652, 0.5333, 0.2227], ["O", 0.5669, 0.7288, 0.4678], ["O", 0.8824, 0.3845, 0.8375], ["O", 0.0677, 0.795, 0.4496], ["Ti", 0.2371, 0.363, 0.3753], ["O", 0.8994, 0.9649, 0.7479], ["Ti", 0.7616, 0.017, 0.7314], ["O", 0.7861, 0.5982, 0.4739], ["O", 0.9981, 0.9245, 0.3744], ["O", 0.145, 0.9765, 0.7578], ["O", 0.4096, 0.9693, 0.5051], ["O", 0.6889, 0.055, 0.4697], ["O", 0.5734, 0.96, 0.7593], ["O", 0.7967, 0.0795, 0.6636], ["O", 0.9959, 0.2711, 0.5374], ["Ti", 0.9419, 0.0546, 0.3892], ["O", 0.5037, 0.2014, 0.7529], ["H", 0.3831, 0.6377, 0.3138], ["H", 0.2045, 0.4184, 0.2802], ["H", 0.299, 0.1554, 0.2685], ["H", 0.1151, 0.6317, 0.2317], ["H", 0.8457, 0.6766, 0.9079], ["H", 0.8898, 0.3327, 0.8066], ["H", 0.7171, 0.2395, 0.855], ["H", 0.8647, 0.8656, 0.7439]]}, "structure_after_r2scan": {"lattice_angstrom": [[11.0, 0.0, 0.0], [-5.5, 9.526, 0.0], [0.0, 0.0, 24.737]], "sites_fractional": [["Mo", 0.2006, 0.7336, 0.0631], ["S", 0.8669, 0.4009, 0.0012], ["S", 0.868, 0.4022, 0.126], ["Mo", 0.3675, 0.0671, 0.064], ["S", 0.0332, 0.7343, 0.0006], ["S", 0.035, 0.7345, 0.127], ["Mo", 0.2004, 0.2337, 0.064], ["S", 0.8675, 0.9005, 0.0007], ["S", 0.867, 0.9009, 0.1272], ["Mo", 0.3682, 0.567, 0.0627], ["S", 0.0341, 0.2339, 0.0006], ["S", 0.0337, 0.234, 0.1271], ["Mo", 0.5334, 0.8999, 0.0629], ["S", 0.2007, 0.5668, 0.9998], ["S", 0.2043, 0.5683, 0.1254], ["Mo", 0.5337, 0.3996, 0.0643], ["S", 0.2007, 0.0672, 0.001], ["S", 0.2008, 0.0673, 0.1272], ["Mo", 0.7002, 0.7343, 0.064], ["S", 0.3675, 0.3986, 0.0005], ["S", 0.3672, 0.401, 0.127], ["Mo", 0.8669, 0.0673, 0.0637], ["S", 0.5349, 0.734, 0.9999], ["S", 0.533, 0.7336, 0.1265], ["Mo", 0.6996, 0.2326, 0.0641], ["S", 0.3668, 0.9011, 0.0001], ["S", 0.367, 0.8993, 0.1266], ["Mo", 0.867, 0.5688, 0.064], ["S", 0.5341, 0.2335, 0.0009], ["S", 0.5338, 0.2328, 0.1276], ["Mo", 0.034, 0.9007, 0.0641], ["S", 0.6988, 0.5668, 0.0017], ["S", 0.6999, 0.5683, 0.1272], ["Mo", 0.0354, 0.4011, 0.0636], ["S", 0.7007, 0.0676, 0.0003], ["S", 0.6984, 0.064, 0.1263], ["O", 0.2541, 0.2963, 0.5928], ["O", 0.9791, 0.4575, 0.7148], ["O", 0.3343, 0.5203, 0.4117], ["Ti", 0.8498, 0.5374, 0.7072], ["O", 0.8702, 0.3204, 0.6233], ["Ti", 0.1814, 0.8311, 0.7738], ["O", 0.3328, 0.5994, 0.6966], ["Ti", 0.218, 0.5378, 0.46], ["Ti", 0.7161, 0.4637, 0.4126], ["O", 0.627, 0.1222, 0.5707], ["O", 0.3128, 0.7305, 0.4604], ["Ti", 0.7576, 0.1474, 0.2919], ["O", 0.4855, 0.1951, 0.6243], ["O", 0.8401, 0.1907, 0.75], ["O", 0.057, 0.5569, 0.494], ["Ti", 0.3253, 0.4541, 0.645], ["Ti", 0.2883, 0.1364, 0.5944], ["Ti", 0.7866, 0.1522, 0.5275], ["Ti", 0.6412, 0.8059, 0.3126], ["Ti", 0.4618, 0.7978, 0.7032], ["O", 0.5515, 0.3866, 0.4443], ["O", 0.6318, 0.4752, 0.5791], ["Ti", 0.1512, 0.2564, 0.5249], ["Ti", 0.5104, 0.847, 0.4781], ["O", 0.2636, 0.2975, 0.4642], ["Ti", 0.6318, 0.0995, 0.4003], ["O", 0.6692, 0.6797, 0.2744], ["O", 0.0716, 0.1861, 0.352], ["Ti", 0.942, 0.2719, 0.6847], ["O", 0.6337, 0.8115, 0.6924], ["O", 0.0754, 0.3915, 0.4135], ["O", 0.015, 0.814, 0.5415], ["O", 0.0643, 0.6904, 0.8198], ["O", 0.638, 0.4003, 0.3365], ["O", 0.8135, 0.3386, 0.5265], ["O", 0.1574, 0.6653, 0.6169], ["O", 0.7879, 0.2236, 0.2244], ["O", 0.7259, 0.9725, 0.2773], ["O", 0.521, 0.8517, 0.5538], ["O", 0.2191, 0.4687, 0.5266], ["Ti", 0.3837, 0.2277, 0.4606], ["O", 0.3347, 0.9389, 0.8168], ["Ti", 0.1566, 0.603, 0.6853], ["O", 0.2626, 0.4507, 0.3101], ["O", 0.4614, 0.1259, 0.4058], ["O", 0.1299, 0.4312, 0.6422], ["O", 0.2841, 0.7759, 0.7296], ["Ti", 0.7215, 0.7365, 0.4362], ["O", 0.3538, 0.2749, 0.3675], ["O", 0.817, 0.6527, 0.6606], ["O", 0.734, 0.867, 0.3799], ["O", 0.405, 0.2033, 0.5319], ["O", 0.7632, 0.4779, 0.2395], ["O", 0.7476, 0.6348, 0.3762], ["O", 0.745, 0.3042, 0.4177], ["Ti", 0.0477, 0.9501, 0.4824], ["Zr", 0.0355, 0.7714, 0.6207], ["Ti", 0.5089, 0.0618, 0.7961], ["O", 0.2858, 0.1665, 0.6768], ["O", 0.8976, 0.3558, 0.3073], ["O", 0.6177, 0.1401, 0.8535], ["O", 0.0091, 0.1037, 0.4588], ["O", 0.8179, 0.5776, 0.8923], ["O", 0.2626, 0.9507, 0.5999], ["O", 0.3923, 0.1637, 0.2727], ["O", 0.6941, 0.3782, 0.6773], ["Ti", 0.8923, 0.5459, 0.8331], ["O", 0.7944, 0.5494, 0.7735], ["Ti", 0.75, 0.5828, 0.2969], ["Ti", 0.6314, 0.5922, 0.6261], ["O", 0.8154, 0.1428, 0.3706], ["Ti", 0.4753, 0.2273, 0.3374], ["O", 0.7991, 0.0172, 0.5641], ["Ti", 0.4839, 0.2717, 0.6903], ["Zr", 0.0324, 0.4568, 0.569], ["O", 0.1938, 0.8313, 0.3566], ["O", 0.932, 0.547, 0.3873], ["Ti", 0.8818, 0.4143, 0.2357], ["Zr", 0.297, 0.9039, 0.4266], ["O", 0.0362, 0.9492, 0.6468], ["Ti", 0.9194, 0.3758, 0.3815], ["O", 0.2291, 0.04, 0.4491], ["Ti", 0.9516, 0.6431, 0.5042], ["O", 0.9363, 0.7033, 0.3002], ["O", 0.6016, 0.1317, 0.3235], ["O", 0.067, 0.2108, 0.699], ["O", 0.1308, 0.0771, 0.5425], ["O", 0.4819, 0.8974, 0.6439], ["O", 0.4811, 0.4434, 0.6793], ["Ti", 0.4412, 0.9716, 0.5753], ["Ti", 0.0949, 0.0578, 0.7041], ["O", 0.849, 0.8551, 0.4791], ["O", 0.4929, 0.9163, 0.4044], ["Ti", 0.6694, 0.8989, 0.6103], ["O", 0.4493, 0.5816, 0.6053], ["Ti", 0.0107, 0.7574, 0.3685], ["Zr", 0.6967, 0.3335, 0.5923], ["O", 0.0456, 0.7025, 0.7014], ["O", 0.7111, 0.7662, 0.5951], ["O", 0.457, 0.7299, 0.3157], ["O", 0.9166, 0.5691, 0.5779], ["O", 0.0687, 0.5374, 0.2269], ["O", 0.5638, 0.7195, 0.4665], ["O", 0.8745, 0.3719, 0.8373], ["O", 0.0681, 0.7833, 0.4496], ["Ti", 0.2377, 0.3547, 0.3745], ["O", 0.8965, 0.9586, 0.7474], ["Ti", 0.7554, 0.0059, 0.7306], ["O", 0.7852, 0.5932, 0.4716], ["O", 0.9915, 0.9134, 0.3846], ["O", 0.1374, 0.9621, 0.7557], ["O", 0.4046, 0.9591, 0.504], ["O", 0.6839, 0.0463, 0.4685], ["O", 0.5674, 0.9489, 0.7576], ["O", 0.7909, 0.0679, 0.6627], ["O", 0.9885, 0.2589, 0.5376], ["Ti", 0.9388, 0.0501, 0.391], ["O", 0.4977, 0.1872, 0.7513], ["H", 0.3815, 0.631, 0.3122], ["H", 0.2123, 0.407, 0.2774], ["H", 0.2981, 0.142, 0.2641], ["H", 0.1159, 0.6346, 0.2378], ["H", 0.8443, 0.6667, 0.9088], ["H", 0.8863, 0.3221, 0.8067], ["H", 0.7102, 0.2262, 0.8544], ["H", 0.8681, 0.8607, 0.7519]]}, "definitions": "The barrier for holes is the channel's valence edge less the insulator's, and that for electrons is the insulator's conduction edge less the channel's. By our own rule, the glass's valence edge passes over one filled level for every 20 anions, which in oxides usually puts it 0.2 to 0.7 eV under the highest, and with nitrogen can put it further. Its conduction edge passes over up to as many empty levels that are spread over fewer than ten atoms.", "run_times": ["r²SCAN and HSE06 on the channel in our DFT code, 2 runs (3 to 12 atoms): 8 to 30 s each on 16 vCPUs (AMD EPYC, Intel Xeon).", "melt, quench and vibrations of the glass with PET-MAD, 6 runs (102 atoms): 1,871 to 3,181 s each on 4 vCPUs (AMD EPYC).", "r²SCAN relaxation of the glass in our DFT code, 6 runs (102 atoms): 281 to 571 s each on 16 vCPUs (AMD EPYC, Intel Xeon).", "levels of the glass in our DFT code, once with HSE06 and twice with dielectric-dependent PBE0, 6 runs (102 atoms): 290 to 470 s each on 16 vCPUs (AMD EPYC, Intel Xeon).", "melt and quench of the film with PET-MAD, 16 runs (126 atoms): 878 to 4,429 s each on 4 vCPUs (AMD EPYC, Intel Xeon).", "relaxation of the sheet on the film with PET-MAD and D3, 16 runs (162 atoms): 410 to 1,611 s each on 4 vCPUs (AMD EPYC, Intel Xeon).", "r²SCAN+rVV10 relaxation of the stack in our DFT code, 15 runs (162 atoms): 62 to 128 s each on 16 vCPUs (AMD EPYC, Intel Xeon).", "r²SCAN+rVV10 relaxation of the stack in our DFT code, with no result as it stopped with an error, 2 runs: 146 to 153 s each on 16 vCPUs (AMD EPYC)."]}